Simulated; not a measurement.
{"formula": "Rb5SiAs3", "space_group": "Pnma", "property": "band gap", "method": {"name": "HSE06, without phonons or spin–orbit coupling, but for the values that name the coupling", "program": "dft", "known_error": "In our tests on 150 semiconductors to which it gave 1 to 4 eV, HSE06 missed the measured gap by 0.3 eV on average, and was up to about 1 eV too narrow in ionic ones."}, "notes": ["HSE06's band edges were sought on its k-mesh, at points where the ground state's bands lie at or near their edges, and where its own levels pointed to a narrower gap. So a place that symmetry doesn't fix is usually taken from those bands, and is only rough.", "Coordinates of k are in the reciprocal axes of the conventional cell."], "values": {"band_gap_eV": 1.23, "gap_type": "indirect", "valence_top_at": "near k = (0.33, 0, 0)", "conduction_bottom_at": "zone-boundary point k = (0, 0.5, 0)", "least_direct_gap_eV": 1.28, "least_direct_gap_at": "Γ", "band_gap_with_spin_orbit_eV": 1.22}, "structure": {"cell": {"a": 14.053, "b": 5.629, "c": 15.383}, "sites": [["Rb", "4c", 0.057, 0.25, 0.1529], ["Rb", "4c", 0.068, 0.25, 0.446], ["Rb", "4c", 0.1171, 0.25, 0.6827], ["Rb", "4c", 0.2834, 0.25, 0.2885], ["Rb", "4c", 0.3544, 0.25, 0.5449], ["Si", "4c", 0.2606, 0.25, 0.9254], ["As", "4c", 0.0993, 0.25, 0.9063], ["As", "4c", 0.3136, 0.25, 0.0659], ["As", "4c", 0.365, 0.25, 0.8097]], "relaxed_in": "r²SCAN+rVV10", "starting_structure": "a measured one from the Crystallography Open Database"}, "ground_state": {"method": "r²SCAN+rVV10", "program": "dft", "energy_above_hull_meV_per_atom": 0, "band_gap_eV": 0.83, "magnetic_order": "none"}, "notes_on_the_results": {"notes": ["The gap with spin–orbit coupling is HSE06's, less the 0.01 eV that the coupling takes from the gap in r²SCAN on this structure."]}, "run_times": {"this_property": ["HSE06 single point with band energies (36 atoms, 4 k-points, bands at 8 k-points): 57 s on 32 vCPUs (AMD EPYC).", "r²SCAN single point (36 atoms, 8 k-points): 31 s on 4 vCPUs (AMD EPYC).", "r²SCAN single point (36 atoms, 32 k-points): 18 s on 16 vCPUs (AMD EPYC).", "r²SCAN single point with band energies, 2 runs (36 atoms, 20 k-points): 27 s (bands at 24 k-points) and 44 s (bands at 46 k-points) on 16 vCPUs (AMD EPYC).", "r²SCAN+SOC single point with band energies (36 atoms, 12 k-points, with a search for the band edges over many further k-points): 97 s on 16 vCPUs (AMD EPYC).", "Together these used 82 vCPU-minutes.", "Of these, the runs added for a study of the band edges with spin–orbit coupling (methods run: r²SCAN, r²SCAN+SOC) used 52 vCPU-minutes.", "A calculation may also rest on runs that weren't added for it."]}}